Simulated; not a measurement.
{"formula": "CaYIr2Al", "space_group": "Imm2", "property": "Bader charges", "method": {"name": "r²SCAN, with Bader's analysis of the density", "program": "our DFT code", "known_error": "In our tests on over 100 crystals, our DFT code's and VASP's mean charges of an element differed by 0.01 e in the median, and by about 0.3 e at most, in perchlorates, where our DFT code's match a calculation with all the electrons."}, "notes": ["A Bader charge is not an oxidation state: in a salt it's usually smaller, and in an alloy it also counts how the atoms share the space.", "Our own script averages the atoms' charges, and gives any maximum of the density on a bond between two like atoms of a non-metal or metalloid to those atoms.", "Electrons between the atoms, as in an electride, count as an atom's unless the density has a maximum there.", "The values leave out spin–orbit coupling."], "structure": {"cell": {"a": 3.997, "b": 5.786, "c": 8.727}, "sites": [["Ca", "2a", 0, 0, 0], ["Y", "2a", 0, 0, 0.4005], ["Ir", "4d", 0, 0.2644, 0.705], ["Al", "2b", 0, 0.5, 0.203]], "relaxed_in": "r²SCAN", "starting_structure": "a calculated one from the Open Quantum Materials Database"}, "values": {"mean_charges_e": {"Ca": 1.34, "Y": 1.68, "Ir": -2.32, "Al": 1.62}, "mean_basin_volumes_Å3": {"Ca": 12.9, "Y": 15.7, "Ir": 31.3, "Al": 9.7}}, "ground_state": {"method": "r²SCAN", "program": "our DFT code", "energy_above_hull_meV_per_atom": 0, "magnetic_order": "none"}, "run_times": {"this_property": ["Our DFT code, r²SCAN single point with Bader charges (5 atoms, 864 k-points): 21 s on 4 vCPUs (AMD EPYC)."]}}